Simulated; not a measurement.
{"formula": "C7H10AgClN2O4", "space_group": "P-1", "property": "effective masses", "method": {"name": "r²SCAN+rVV10 without spin–orbit coupling or phonons, as the bare bands' conductivity masses, averaged over each edge's carriers at 300 K", "program": "The DFT code and BoltzTraP2 26.3.1"}, "notes": ["A carrier's mass is the harmonic mean over directions.", "The distance to the next band is the least at one k-point, among the states within 0.1 eV of the edge.", "A density-of-states mass gives the effective density of states at 300 K, and can lie under the conductivity mass where a band isn't parabolic.", "Values are capped at 50 mₑ. A heavier mass is only rough, and the interpolation's noise can make it far too light.", "Coordinates of k are in the reciprocal axes of the conventional cell.", "The remaining notes are on the crystal's structure and ground state.", "r²SCAN+rVV10 puts Cu's and Ag's filled d levels too high, so such a compound's gap is typically 0.6 to 1.1 eV too narrow, and can close."], "values": {"electron_mass_mₑ": 8.7, "electron_masses_by_direction_mₑ": {"at 9° from c": 4.8, "at 17° from a": 11, "at 19° from the normal to the ac plane": 22}, "electron_density_of_states_mass_mₑ": 6.9, "effective_density_of_conduction_states_at_300_K_per_cm3": 4.5e+20, "conduction_bottom_at": "zone-boundary point k = (0, 0.5, −0.5)", "distance_to_the_next_conduction_band_eV": 0.12, "hole_mass_mₑ": 11, "hole_masses_by_direction_mₑ": {"along b": 5.2, "at 8° from c": 14, "normal to the bc plane": "over 50"}, "hole_density_of_states_mass_mₑ": 7.9, "effective_density_of_valence_states_at_300_K_per_cm3": 5.6e+20, "valence_top_at": "Γ", "distance_to_the_next_valence_band_eV": 0.7}, "structure": {"cell": {"a": 7.916, "b": 7.931, "c": 8.328, "alpha": 97.84, "beta": 96.15, "gamma": 111.38}, "sites": [["Ag", "2i", 0.113, 0.4159, 0.0871], ["C", "2i", 0.0689, 0.8817, 0.6858], ["C", "2i", 0.0762, 0.9289, 0.1888], ["C", "2i", 0.0884, 0.0829, 0.3], ["C", "2i", 0.2358, 0.0031, 0.7794], ["C", "2i", 0.2395, 0.1563, 0.8835], ["C", "2i", 0.2436, 0.8878, 0.1691], ["C", "2i", 0.2957, 0.8011, 0.3087], ["O", "2i", 0.2201, 0.4227, 0.6063], ["O", "2i", 0.3288, 0.6242, 0.8663], ["O", "2i", 0.4364, 0.7266, 0.6281], ["O", "2i", 0.472, 0.4925, 0.2605], ["N", "2i", 0.0865, 0.1887, 0.9007], ["N", "2i", 0.1545, 0.6165, 0.3046], ["H", "2i", 0.0615, 0.7604, 0.6029], ["H", "2i", 0.0315, 0.6239, 0.3221], ["H", "2i", 0.1958, 0.5642, 0.3998], ["H", "2i", 0.2208, 0.1746, 0.3714], ["H", "2i", 0.2203, 0.7962, 0.0511], ["H", "2i", 0.3155, 0.8919, 0.4268], ["H", "2i", 0.3598, 0.9769, 0.7728], ["H", "2i", 0.3587, 1.0165, 0.1702], ["H", "2i", 0.367, 0.2565, 0.9571], ["H", "2i", 0.4247, 0.7839, 0.2986], ["Cl", "2i", 0.3796, 0.5705, 0.7106]], "relaxed_in": "r²SCAN+rVV10", "starting_structure": "a measured one from the Crystallography Open Database"}, "ground_state": {"method": "r²SCAN+rVV10", "program": "dft", "energy_above_hull_meV_per_atom": 535, "magnetic_order": "none"}, "notes_on_the_results": {"notes": ["Holes, whose edge lies at Γ: 5.17 mₑ along b, 13.7 at 8° from c and 68 normal to the bc plane, with a harmonic mean of 10.7. Their density-of-states mass, with all bands and valleys, is 7.88 mₑ. At the edge's own wavevector, the next band lies 0.80 eV lower. Among the states within 0.1 eV of the edge, that vertical distance falls to about 0.70 eV."], "on_the_method": {"known_error": "We have no test on crystals of molecules or on bands as narrow as its electrons' and holes', whose masses depend strongly on the functional, and whose real carriers often hop as small polarons."}}, "run_times": {"this_property": ["r²SCAN+rVV10 single point with band energies, 4 runs (50 atoms, 3×3×3 k-mesh): from 26 s (bands at 320 k-points) to 48 s (bands at 74 k-points) on 16 vCPUs, summing to 2.2 min.", "BoltzTraP2, band interpolation and Boltzmann transport (50 atoms, 3 bands, 340 irreducible k-points): 2 s on 4 vCPUs (AMD EPYC).", "Together these used 36 vCPU-minutes."]}}